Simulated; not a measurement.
{"formula": "La2GaN3", "space_group": "C2/c", "property": "point defect", "of": {"defect": "Mg on Ga's site"}, "method": {"name": "DD-RSH-CAM supercell at one k-point, with the atoms held where r²SCAN left them after a search in PBEsol, and corrected for its size", "program": "VASP 6.6.1, with our DFT code for the band gap and the permittivities, and pydefect 0.10.1 for the correction", "known_error": "Four deep acceptors' levels were 0.4 to 1.2 eV deeper than measured."}, "notes": ["Charges from +1 to −1 were calculated, in a supercell of 72 atoms whose images lie 10.2 Å apart. There, at one mean-value k-point, away from Γ, VASP relaxed ten defect structures with PBEsol, and then, with r²SCAN, the best at each charge that the defect held. A relaxation stops, often at its first step in the second functional, once it is predicted to gain under 4 meV more in the first or 8 meV in the second, and that gain is counted. One that runs out of steps may have up to 50 meV left. The size correction (after Kumagai and Oba) uses a static permittivity of 35 to 42 by axis.", "Only the nearest neighbours are listed, so longer bonds may be left out.", "The remaining notes are on the crystal's structure and ground state.", "The gap in r²SCAN is typically 20 to 30% too narrow, by our tests."], "caution": "Some of these results are doubtful; see the notes after them.", "values": {"host_band_gap_eV": 2.72, "stable_charges": [0, -1], "further_charges_may_be_stable": true, "transition_levels": [{"charges": "0/-1", "above_valence_band_eV": 0.39, "below_conduction_band_eV": 2.33}]}, "structure": {"cell": {"a": 5.714, "b": 10.932, "c": 11.993, "beta": 93.48}, "sites": [["La", "8f", 0.2391, 0.1053, 0.4252], ["La", "8f", 0.2395, 0.2068, 0.8491], ["Ga", "8f", 0.2308, 0.4985, 0.3372], ["N", "4e", 0, 0.5982, 0.25], ["N", "4e", 0, 0.9926, 0.25], ["N", "8f", 0.1741, 0.3229, 0.3703], ["N", "8f", 0.2176, 0.1005, 0.0286]], "relaxed_in": "r²SCAN", "starting_structure": "a calculated one from the Materials Project"}, "ground_state": {"method": "r²SCAN", "program": "our DFT code", "energy_above_hull_meV_per_atom": 0, "magnetic_order": "none"}, "notes_on_the_results": {"notes": ["VASP then ran DD-RSH-CAM on two of the defect's structures and on the perfect cell, with the atoms held. Those are the states that were stable in r²SCAN or might become so, and the hybrid hasn't tested any other charge. The valence-band top is the perfect cell's highest level, moved by r²SCAN's step from its k-point to the true top, and the gap of 2.7 eV is DD-RSH-CAM's by our DFT code. DD-RSH-CAM's share of exact exchange falls from 100% at short range to 13% at long range, which is the inverse of the crystal's electronic permittivity, and is half way between at 0.3 Å.", "As the Fermi level rises through the gap, the defect's charge goes from 0 to −1. (0/−1) lies 0.39 eV above the valence-band top and 2.33 eV below the conduction-band bottom. No positive state was found to be stable in the gap (but no starting structure put a second hole into the first one's distortion).", "Counting from the valence-band top, the study from r²SCAN's energies, in HSE06's gap of 2.6 eV, has (0/−1) at 0.18 eV. That puts (0/−1) 2.45 eV below HSE06's conduction-band bottom. That study's energy at a charge of 0 isn't plain r²SCAN's, whose self-interaction tends to spread a carrier. The trapped hole's energy is taken from its orbital, as calculated in the same structure without that carrier.", "At a charge of −1, it has 4 N at 1.98 to 2.10 Å, where Ga had 4 N at 1.91 to 1.99 Å. At a charge of 0, with one unpaired electron and 70% of the atoms' spin on two N, it has 4 N at 1.96 to 2.07 Å, where Ga had 4 N at 1.91 to 1.99 Å.", "Much of the conduction-band bottom lies on La, whose 4f levels r²SCAN misplaces, so the defect's levels are less sure than usual."]}, "run_times": {"this_property": ["Our DFT code, r²SCAN DFPT permittivity and Born charges with their ground state (24 atoms, 48 k-points, further k-points of its own for the field's response): 40 s on 16 vCPUs (AMD EPYC).", "Our DFT code, RPA@r²SCAN dielectric matrix at one q-point with its ground state (24 atoms, 3 k-points, 1,560 empty bands, 150 eV screening cutoff): 63 s on 16 vCPUs (AMD EPYC).", "Our DFT code, DD-RSH-CAM single point (24 atoms, 30 k-points): 2.9 min on 16 vCPUs (AMD EPYC).", "Our DFT code, DD-RSH-CAM's screened stand-in single point with band energies (24 atoms, 30 k-points, bands at 3 k-points): 5.6 min on 16 vCPUs (AMD EPYC).", "Our DFT code, r²SCAN single point (24 atoms, 30 k-points): 16 s on 4 vCPUs (AMD EPYC).", "Our DFT code, HSE06 single point with band energies (24 atoms, 30 k-points, bands at 3 k-points): 4.5 min on 16 vCPUs (AMD EPYC).", "Our DFT code, r²SCAN single point with band energies (24 atoms, 75 k-points, bands at 4 k-points): 12 s on 16 vCPUs (AMD EPYC).", "Our DFT code, r²SCAN DFPT Γ-point phonons, permittivity and Born charges with their ground state (24 atoms, 48 k-points, further k-points of its own for the field's response): 1.7 min on 16 vCPUs (AMD EPYC).", "pydefect, finite-size charge corrections, 17 runs: 2 to 5 s each on 4 vCPUs, summing to 49 s.", "Its runs, timed or not, include those on the perfect crystal, and the semilocal search for the defect's structures."]}}